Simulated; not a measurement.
{"formula": "AlTa7N8", "space_group": "Fm-3m", "property": "dilute substitutional solute", "of": {"solute": "Cu"}, "method": {"name": "r²SCAN supercell, relaxed in a fixed cell and corrected for its strain", "program": "dft", "known_error": "In pure non-magnetic metals, plain r²SCAN missed 22 measured heats of solution by 0.13 eV on average and up to 0.5, 32 changes of volume by 0.6 Å³ and up to 3.8, with transition metals' the worst, and 18 bindings with a vacancy by 0.07 eV and up to 0.2, and all three heats at saturation were 0.3 to 0.7 eV too high; no compound was checked."}, "notes": ["One atom of Cu took the place of one of Al or Ta or N in a supercell of 96 atoms that repeats every 10.7 Å, and the atoms were relaxed in the fixed cell. Each of five unlike sites was calculated.", "No site between the atoms was calculated. Each relaxation kept its starting symmetry, so a lower form with less would have been missed. Zero-point motion and the entropy of vibrations are left out.", "An element's sites are numbered in the order in which the structure lists them.", "The values leave out spin–orbit coupling."], "values": {"heat_of_solution_from_its_element_eV": null, "heat_of_solution_at_saturation_eV": null, "change_of_volume_Å3_per_solute_atom": null}, "structure": {"cell": {"a": 8.722}, "sites": [["Al", "4a", 0, 0, 0], ["Ta", "4b", 0.5, 0.5, 0.5], ["Ta", "24d", 0, 0.25, 0.25], ["N", "8c", 0.25, 0.25, 0.25], ["N", "24e", 0.2285, 0, 0]], "relaxed_in": "r²SCAN", "starting_structure": "an ordered model of a disordered alloy, made by putting other elements into a structure from the Materials Project or the Crystallography Open Database and relaxing it with the learned potential PET-OMat"}, "ground_state": {"method": "r²SCAN", "program": "dft", "energy_above_hull_meV_per_atom": 373, "magnetic_order": "none"}, "notes_on_the_results": {"notes": ["With the Cu on Al, a check fails. The crystal itself has a lower form, into which the defect lets it relax. With the atom put back, the supercell of 96 atoms relaxes to 15 meV per atom under the crystal, or 1.46 eV in all. There Ta has moved furthest, by 0.19 Å, and to within 0.1 Å the space group is C2/m. With the Cu on Ta2, a check fails. The crystal itself has a lower form, into which the defect lets it relax. With the atom put back, the supercell of 96 atoms relaxes to 15 meV per atom under the crystal, or 1.47 eV in all. There N has moved furthest, by 0.25 Å, and to within 0.1 Å the space group is C2/m. With the Cu on Ta1, a check fails. The crystal itself has a lower form, into which the defect lets it relax. With the atom put back, the supercell of 96 atoms relaxes to 22 meV per atom under the crystal, or 2.11 eV in all. There Ta has moved furthest, by 0.23 Å, and to within 0.1 Å the space group is C2/m. So the numbers below are only as calculated, and none counts as a value.", "Its heat of solution on Al is −0.30 eV, counted from fcc Cu (space group Fm-3m), so dissolving it gives off heat. That is for the growth of the host that favours the solute most, with a chemical potential, counted from the element at 0 K, of −2.23 eV for Al, in equilibrium with N₂ gas at 1000 K and 1 bar and solid TaN from the Materials Project. It would be −0.23 eV on Ta2, −0.12 eV on Ta1, 3.25 eV on N2 and 3.30 eV on N1, in the growth that favours each. So those differences aren't site preferences. In a growth in which the host is poorest in Al, the Cu prefers the site of Al to that of Ta2 by 0.07 eV. In a growth in which the host is poorest in Ta, the Cu prefers the site of Al to that of Ta2 by 0.07 eV. In a growth in which the host is poorest in N, the Cu prefers the site of Al to that of Ta2 by 0.07 eV. None of the compounds of Cu that were calculated would form first in that growth, so the heat at saturation is the same. With little or no cost even then, it may dissolve far beyond the dilute limit, or form a compound that isn't listed. The host lies 373 meV per atom above its competing phases, which set the chemical potentials. Its own atoms' are on average that much higher, and one element's may be several times that, which would shift the heats.", "Relaxing moves the nearest atoms: 6 N by 0.23 Å outwards on average. By the cell's stress and the host's bulk modulus, each atom of Cu would hardly change the crystal's volume, by 0.1 Å³. The Cu has next to no moment.", "With the Cu on N2, a check fails. The crystal itself has a lower form, into which the defect lets it relax. With the atom put back, the supercell of 96 atoms relaxes to 33 meV per atom under the crystal, or 3.20 eV in all. There N has moved furthest, by 0.40 Å, and to within 0.1 Å the space group is Cm. The electrons or holes that it frees crowd the bands of so small a supercell, which can make its energy far too high. With the Cu on N1, a check fails. The crystal itself has a lower form, into which the defect lets it relax. With the atom put back, the supercell of 96 atoms relaxes to 33 meV per atom under the crystal, or 3.20 eV in all. There N has moved furthest, by 0.38 Å, and to within 0.1 Å the space group is Cm. The electrons or holes that it frees crowd the bands of so small a supercell, which can make its energy far too high. That bears on no value, but does on any figure above for that site or pair."]}, "run_times": {"this_property": ["Choice of a supercell: 2 s on 16 vCPUs (AMD EPYC).", "r²SCAN single point, 18 runs: from 46 s (16 atoms, 960 k-points) to 5.7 min (96 atoms, 160 k-points) on 16 vCPUs (AMD EPYC), summing to 48 min.", "r²SCAN relaxation in a fixed cell, 10 runs (96 atoms, 3×3×3 k-mesh): from 80 s (8 steps) to 5.8 min (18 steps) on 16 vCPUs (AMD EPYC), summing to 30 min.", "Together these used 21 vCPU-hours.", "Its runs, timed or not, include those on the perfect crystal, but not any shared ones behind its elements' energies and its competing phases."]}}